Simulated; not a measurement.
{"formula": "MgInGaO4", "space_group": "R3m", "property": "piezoelectric response", "method": {"name": "r²SCAN, from the Berry phases and stresses of strained cells, the Born charges and the vibrations at Γ, at 0 K", "program": "dft", "known_error": "In our tests of r²SCAN on three crystals like wurtzite, d₃₃ was 2 to 20% from the measured one, and a soft crystal's coefficients, or those whose electrons' and atoms' parts largely cancel, can be much further off."}, "notes": ["The coefficients are the independent ones of one domain, in Voigt's notation, with x along a and y in the plane of a and b. e is for a held strain, and d for a free crystal. Both change sign in the inverted crystal.", "The remaining notes are on the crystal's structure and ground state.", "The gap in r²SCAN is typically 20 to 30% too narrow, by our tests."], "values": {"largest_longitudinal_e_C_per_m2": 0.88, "largest_longitudinal_d_pC_per_N": 5.6, "largest_shear_d_pC_per_N": 7.2, "size_of_hydrostatic_d_pC_per_N": 1.1, "largest_longitudinal_g_mV_m_per_N": 55.5, "largest_thickness_coupling_k2_percent": 3.1, "largest_shear_thickness_coupling_k2_percent": 4.2, "largest_clamped_film_e31f_C_per_m2": 0.65, "largest_harvesting_figure_GPa": 4.4, "e_C_per_m2": {"e15": 0.18, "e22": 0.19, "e31": 0.24, "e33": -0.88}, "d_pC_per_N": {"d15": 2.0, "d22": 1.5, "d31": 2.3, "d33": -5.6}, "elastic_constants_GPa": {"C11": 259, "C12": 141, "C13": 118, "C33": 253, "C44": 75.0, "C14": -10.8}}, "structure": {"cell": {"a": 3.337, "c": 25.276}, "sites": [["Mg", "3a", 0, 0, 0], ["In", "3a", 0, 0, 0.2136], ["Ga", "3a", 0, 0, 0.4279], ["O", "3a", 0, 0, 0.0917], ["O", "3a", 0, 0, 0.3507], ["O", "3a", 0, 0, 0.504], ["O", "3a", 0, 0, 0.9212]], "relaxed_in": "r²SCAN", "starting_structure": "a calculated one, made by putting other elements into a structure from the Materials Project or the Crystallography Open Database and relaxing it with the learned potential PET-OMat"}, "ground_state": {"method": "r²SCAN", "program": "dft", "energy_above_hull_meV_per_atom": 30, "magnetic_order": "none"}, "notes_on_the_results": {"notes": ["The longitudinal e is largest in size along c, at −0.88 C/m². Of that, +0.05 comes from the electrons with the atoms held, and −0.93 from the atoms' shifts, to which the vibration at 190 cm⁻¹ (46% In, 30% O and 24% Ga, by kinetic energy) gives −0.50.", "A plate's most nearly longitudinal thickness vibration has a coupling k² of up to 3.1%, with the plate's normal along c. Along it, the static permittivity with the cell held is 10.7, and the stiffness against stretching is 253 GPa. A shear thickness vibration's k² is up to 4.2%, with the normal along (x, y, z) = (0.00, 0.59, 0.81). Its motion is along (x, y, z) = (0.00, 0.79, −0.62), with an e of 0.53 C/m² in size and a stiffness at zero field of 72.4 GPa. The static permittivity along that normal is 10.0.", "In a film that its substrate holds in the plane, the transverse coefficient e₃₁,f, which is the charge on its faces for a stretch in the plane, is up to 0.65 C/m² in size, with the film's normal along c. With that normal, e₃₁,f is +0.65 C/m² for any stretch in the plane. Of the +0.65, −0.08 comes from the electrons with the atoms held, and +0.73 from the atoms' shifts. The harvesting figure e₃₁,f²/ε is up to 4.4 GPa, with the normal along any direction 2° from c, where the film's relative permittivity is 11.0.", "In size, the largest longitudinal d is 5.6 pC/N, along c. The largest voltage coefficient g of a plate with electrodes on its faces, which is d over the free crystal's permittivity, both along its normal, is 55.5 mV m/N, along c. The largest shear coefficient of any cut is 7.2 pC/N in size, with the field along (x, y, z) = (0.00, 0.58, 0.82), and the shear in a plane that contains the field. The hydrostatic coefficient, which is the polarisation that an equal pressure on all sides gives, is 1.1 pC/N in size. For a field along the polar axis, in whichever sense gives the larger result, the least of the three principal strain coefficients is −2.3 pC/N."]}, "run_times": {"this_property": ["r²SCAN DFPT Γ-point phonons, permittivity and Born charges with their ground state (7 atoms, 256 k-points, further k-points of its own for the field's response): 24 s on 16 vCPUs (Intel Xeon).", "r²SCAN single point with Berry-phase polarisation, 5 runs (7 atoms, 8×8×8 k-mesh): 15 to 30 s each on 4 vCPUs (Intel Xeon), summing to 2.2 min.", "Together these used 15 vCPU-minutes."]}}